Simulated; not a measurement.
{"formula": "Cs2TcH9", "space_group": "P-62m", "property": "refractive index and optical absorption", "method": {"name": "r²SCAN by independent particles, moved to HSE06's gap, without excitons, local fields, phonons or spin–orbit coupling", "program": "dft", "known_error": "In our tests on 54 crystals with direct gaps over 1.2 eV, it missed the refractive index measured below the gap by 3% on average, while Abbe numbers were about a quarter too high, and absorption near the edge was often only half the measured."}, "notes": ["Coordinates of k are in the reciprocal axes of the conventional cell.", "The remaining notes are on the crystal's structure and ground state.", "The gap in r²SCAN is typically 20 to 30% too narrow, by our tests."], "values": {"refractive_index_at_long_wavelengths": 1.71, "electronic_permittivity": 2.93, "refractive_index_at_589_nm": 1.74, "birefringence_at_long_wavelengths": 0.004, "birefringence_at_589_nm": 0.003, "abbe_number": 35, "onset_of_direct_absorption_at_1_per_μm_eV": 5.87, "onset_above_band_gap_eV": 0.13, "onset_of_direct_absorption_at_10_per_μm_eV": 6.05, "direct_absorption_at_589_nm_per_μm": 0, "efficiency_of_an_ideal_solar_cell_0.5_μm_thick_by_direct_absorption_percent": 0.0}, "structure": {"cell": {"a": 10.442, "c": 6.062}, "sites": [["Cs", "3f", 0.4101, 0, 0], ["Cs", "3g", 0.739, 0, 0.5], ["Tc", "1a", 0, 0, 0], ["Tc", "2d", "1/3", "2/3", 0.5], ["H", "3f", 0.8415, 0, 0], ["H", "6i", 0.1147, 0, 0.1938], ["H", "6k", 0.1599, 0.529, 0.5], ["H", "12l", 0.236, 0.6924, 0.3011]], "relaxed_in": "r²SCAN", "starting_structure": "a guess, made by putting other elements into another crystal's structure, and relaxing or resizing it with learned potentials"}, "ground_state": {"method": "r²SCAN", "program": "dft", "energy_above_hull_meV_per_atom": 0, "magnetic_order": "none"}, "notes_on_the_results": {"notes": ["Every transition is moved up by 0.72 eV, which makes the least direct gap 5.82 eV, as in HSE06. The band gap in HSE06 is 5.75 eV, and without phonons nothing is absorbed between the two.", "The transition across r²SCAN's least direct gap, at a point near k = (0.37, 0, 0), is forbidden or nearly so: its Kane energy 2|p|²/m is under 0.01 eV. The first transition at that point whose mean Kane energy is 1 eV or more lies 1.03 eV higher.", "The polarisations' onsets lie close together: their spread, from where one reaches 1 per μm to where all do, is 0.07 eV.", "Up to 13 eV, the mean ε₂, smoothed by 0.1 eV, has peaks of 3.2 at 6.9 eV and 4.1 at 7.8 eV.", "The onsets share the error of HSE06's gap. In our tests on crystals other than halides to which it gave 4 to 6 eV, HSE06 missed 14 measured band gaps by 0.4 eV on average, nearly always too narrow, and 28 edges of absorption by as much, either way.", "The remaining notes are on the crystal's structure and ground state.", "The crystal's relaxation began in space group Pm with 36 atoms in the primitive cell, and ended within 0.03 Å of the higher symmetry of space group P-62m."]}, "run_times": {"this_property": ["HSE06 single point with band energies (36 atoms, 9 k-points, bands at 9 k-points): 52 s on 16 vCPUs (Intel Xeon).", "r²SCAN single point with independent-particle optics, 2 runs (36 atoms, 32 k-points): 23 s (1 k-point for the optics, 87 empty bands) and 3.6 min (132 empty bands, k·p interpolation between the k-points) on 16 vCPUs.", "Together these used 77 vCPU-minutes."]}}